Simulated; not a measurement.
{"formula": "CsRb2Au3P2", "space_group": "R-3m", "property": "relaxed structure and formation energy", "method": {"name": "r²SCAN+rVV10", "program": "dft"}, "notes": ["A learned potential took the relaxation's first steps, and DFT finished it. No distortion of lower symmetry was looked for, except any that an order of spins or orbitals brings, so the crystal may be unstable against one.", "The values with spin–orbit coupling rest on a further run, with no atom moved. All the others leave it out.", "The hull is built from a list of measured and predicted phases of these elements, in the same method. Most of those were relaxed by a learned potential and then loosely by DFT, which in a few left the potential's cell as it was.", "In our tests the cohesive energies of 22 transition metals missed by 0.4 eV per atom on average, and a compound carries its elements' errors in proportion.", "The formation energy is relative to bcc Cs, bcc Rb, fcc Au and black P (measured enthalpies usually start from red P or else from white P, which lies higher).", "Our list of phases has no other structure of this formula, so none was compared.", "The gap in r²SCAN+rVV10 is typically 20 to 30% too narrow, by our tests.", "With spin–orbit coupling a gap in r²SCAN+rVV10 is usually too narrow, so it needn't be nearer the real one than the gap without."], "structure": {"cell": {"a": 6.293, "c": 20.195}, "sites": [["Cs", "3a", 0, 0, 0], ["Rb", "6c", 0, 0, 0.4122], ["Au", "9d", 0.5, 0, 0.5], ["P", "6c", 0, 0, 0.2442]], "relaxed_in": "r²SCAN+rVV10", "before_relaxation": {"source": "a calculated one from the Open Quantum Materials Database", "space_group": "R-3m", "cell": {"a": 6.566, "c": 20.123}, "sites": [["Cs", "3a", 0, 0, 0], ["Rb", "6c", 0, 0, 0.411], ["Au", "9d", 0.5, 0, 0.5], ["P", "6c", 0, 0, 0.2411]]}}, "values": {"formation_energy_eV_per_atom": -0.58, "energy_above_hull_meV_per_atom": 0, "cohesive_energy_eV_per_atom": 3.2, "band_gap_eV": 1.47, "gap_is_direct": true, "least_direct_gap_eV": 1.47, "density_g_per_cm3": 6.88, "volume_Å3_per_atom": 28.85, "magnetic_order": "none", "formation_energy_with_spin_orbit_eV_per_atom": -0.575, "band_gap_with_spin_orbit_eV": 1.36, "least_direct_gap_with_spin_orbit_eV": 1.44, "dimensions_of_bonding": 3, "is_polar": false, "nearest_neighbours_Å": {"Au–P": 2.4, "Rb–P": 3.39, "Cs–Au": 3.82}, "neighbours": {"Cs": "6 Au at 3.82 Å, 6 Rb at 3.97 Å and 6 P at 4.05 Å [CsP₆ octahedron, angles 78 to 102°]", "Rb": "4 P (1 at 3.39 and 3 at 3.64 Å), 1 Rb at 3.55 Å, 6 Au at 3.61 Å and 3 Cs at 3.97 Å", "Au": "2 P at 2.40 Å (180° apart), 4 Au at 3.15 Å, 4 Rb at 3.61 Å and 2 Cs at 3.82 Å", "P": "3 Au at 2.40 Å, 4 Rb (1 at 3.39 and 3 at 3.64 Å) and 3 Cs at 4.05 Å"}, "lowest_mixture_of_other_formulas": [{"formula": "Rb3Au3P2", "space_group": "R-3m", "share_of_atoms": 0.667, "formation_energy_eV_per_atom": -0.55, "structure_is_by_analogy": true}, {"formula": "Cs3Au3P2", "space_group": "R-3m", "share_of_atoms": 0.333, "formation_energy_eV_per_atom": -0.598, "structure_is_from": "OQMD"}], "energy_above_that_mixture_meV_per_atom": -14}, "notes_on_the_results": {"notes": ["The relaxed crystal is itself among the listed phases, one from OQMD.", "No moments survive from a start with parallel spins.", "The band gap is direct, at the zone-boundary point k = (0, 0.5, 1). The conduction bands are as low at the zone-boundary point k = (0, 0, 1.5), to within 0.01 eV. Here k is in the reciprocal axes of the conventional cell."], "on_the_method": {"known_error": "On compounds with a large volume per atom in our tests, it missed measured formation enthalpies by 0.06 eV per atom and volumes by 1.7% on average. Its competing phases and elements may have used any of our builds. Put on one zero, their energies agreed within 0.13 meV per atom in nine of ten, but about one magnetic run in fifty ended in another state."}}, "run_times": {"relaxation_and_ground_state": ["The learned potential PET-MAD, first guess at the structure, which DFT may not use (8 atoms): 9 s on 4 vCPUs (Intel Xeon).", "r²SCAN+rVV10 single point, 3 runs (8 atoms): from 9 s (25 k-points) to 17 s (196 k-points) on 4 vCPUs (Intel Xeon), summing to 43 s.", "r²SCAN+rVV10 relaxation (8 atoms, 50 k-points, 7 steps): 19 s on 4 vCPUs (Intel Xeon).", "r²SCAN+rVV10 single point with band energies, 3 runs (8 atoms, 50 k-points): from 11 s (bands at 7 k-points) to 25 s (bands at 49 k-points) on 4 vCPUs (Intel Xeon), summing to 50 s.", "r²SCAN+rVV10+SOC single point with band energies, 2 runs (8 atoms, 25 k-points): 6 s (bands at 9 k-points) and 13 s (with a search for the band edges over many further k-points) on 16 vCPUs (Intel Xeon).", "Together these used 13 vCPU-minutes."]}}